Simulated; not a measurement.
{"formula": "YHfF7", "space_group": "P2_1", "property": "Seebeck coefficient against doping and temperature", "of": {"carriers": "electrons"}, "method": {"name": "Boltzmann equation at a constant relaxation time, on r²SCAN's bands with spin–orbit coupling", "program": "The DFT code and BoltzTraP2 26.3.1", "known_error": "In our only tests with gaps over 1 eV in r²SCAN, on three oxides and TiCoSb, whose gaps reach 2.2 eV, it fell short of all 14 measured coefficients, typically by a third."}, "notes": ["BoltzTraP2 interpolated the bands from 64 k-points that symmetry leaves distinct, and misses further points near the edges by about 1 meV.", "Each mass is that of one parabolic band with as many electrons and the same conductivity or Seebeck coefficient.", "While one sign of carrier conducts, the coefficient depends on how the relaxation time changes with energy, and not on its length. The second set of values has scattering in proportion to the density of states, which in doped crystals missed measurements by more, nearly always falling short, and sometimes had the wrong sign.", "The highest power factor is sought among the dopings of 10¹⁷ to 10²¹ per cm³ that give the coefficient the carriers' own sign, and leave the Fermi level within 0.5 eV of the gap.", "Doping only moves the Fermi level in the static crystal's bands, which is crude at 10²¹ per cm³. Phonon drag and polarons are left out, and whether the crystal can be so doped or so heated isn't calculated.", "The remaining notes are on the crystal's structure and ground state.", "The gap of a halide in r²SCAN is typically 25 to 35% too narrow, by our tests."], "caution": "Some of these results are doubtful; see the notes after them.", "structure": {"cell": {"a": 6.021, "b": 5.748, "c": 8.196, "beta": 103.04}, "sites": [["Y", "2a", 0.153, 0, 0.1872], ["Hf", "2a", 0.3154, 0.9922, 0.7256], ["F", "2a", 0.04, 0.2955, 0.0186], ["F", "2a", 0.0686, 0.2299, 0.7086], ["F", "2a", 0.0999, 0.7222, 0.7089], ["F", "2a", 0.2662, -0.0019, 0.4767], ["F", "2a", 0.3629, 0.9898, 0.9748], ["F", "2a", 0.4395, 0.2535, 0.2655], ["F", "2a", 0.4337, 0.729, 0.2546]], "relaxed_in": "r²SCAN", "starting_structure": "a calculated one from the Materials Project"}, "values": {"net_doping_per_cm3": [1e+18, 1e+19, 1e+20, 1e+21], "seebeck_coefficient_microvolt_per_K": {"300 K": [-632, -434, -242, -88], "600 K": [-720, -522, -325, -138], "900 K": [-764, -566, -368, -173]}, "seebeck_coefficient_with_scattering_by_density_of_states_microvolt_per_K": {"300 K": [-568, -371, -181, -36], "600 K": [-659, -461, -265, -83], "900 K": [-714, -516, -318, -125]}, "seebeck_coefficient_by_axis_microvolt_per_K": {"best conducting": {"300 K": [-633, -436, -243, -89], "600 K": [-722, -524, -327, -140], "900 K": [-766, -568, -370, -174]}, "second": {"300 K": [-636, -438, -246, -89], "600 K": [-721, -523, -326, -138], "900 K": [-764, -566, -368, -172]}, "third": {"300 K": [-573, -375, -182, -38], "600 K": [-671, -473, -278, -109], "900 K": [-749, -551, -355, -176]}}, "conductivity_over_relaxation_time_1e18_per_ohm_m_s": {"300 K": [0.011, 0.11, 1.1, 8.8], "600 K": [0.0081, 0.081, 0.79, 6.5], "900 K": [0.0052, 0.052, 0.51, 4.4]}, "conductivity_over_relaxation_time_by_axis_1e18_per_ohm_m_s": {"best conducting": {"300 K": [0.017, 0.17, 1.6, 13], "600 K": [0.012, 0.12, 1.2, 9.8], "900 K": [0.0079, 0.079, 0.78, 6.6]}, "second": {"300 K": [0.016, 0.16, 1.5, 13], "600 K": [0.011, 0.11, 1.1, 9.3], "900 K": [0.0075, 0.075, 0.73, 6.2]}, "third": {"300 K": [0.0014, 0.013, 0.12, 0.48], "600 K": [0.00061, 0.0061, 0.057, 0.35], "900 K": [0.00034, 0.0034, 0.033, 0.25]}}, "fermi_level_above_the_conduction_band_bottom_eV": {"300 K": [-0.13, -0.07, 0.0, 0.1], "600 K": [-0.32, -0.2, -0.08, 0.06], "900 K": [-0.54, -0.37, -0.19, 0.01]}, "conductivity_mass_in_electron_masses": {"300 K": [2.5, 2.5, 2.6, 3.2], "600 K": [3.5, 3.5, 3.6, 4.3], "900 K": [5.4, 5.4, 5.5, 6.4]}, "seebeck_mass_in_electron_masses": {"300 K": [2.9, 2.9, 3.0, 3.1], "600 K": [2.9, 2.9, 2.9, 2.7], "900 K": [2.7, 2.7, 2.7, 2.5]}, "highest_power_factor_over_relaxation_time_1e10_W_per_m_K2_s": {"300 K": 8.1, "600 K": 13, "900 K": 13}, "doping_at_that_power_factor_per_cm3": {"300 K": 4e+20, "600 K": 6e+20, "900 K": 8e+20}, "seebeck_coefficient_at_that_power_factor_microvolt_per_K": {"300 K": -146, "600 K": -180, "900 K": -192}, "gap_of_these_bands_eV": 7.55}, "ground_state": {"method": "r²SCAN", "program": "dft", "energy_above_hull_meV_per_atom": 14, "magnetic_order": "none"}, "notes_on_the_results": {"notes": ["The bands have a gap of 7.55 eV, against a gap of 7.60 eV without spin–orbit coupling.", "Within 0.3 eV of their bottom, the conduction bands have minima at Γ (one valley) and at the zone-boundary point k = (0, 0, 0.5) (one valley, 0.07 eV higher). Here k is in the reciprocal axes of the conventional cell. Valleys with a barrier of under 15 meV between them count as one.", "The values without an axis are for grains of all orientations side by side. In so low a symmetry the axes are the conductivity's principal ones, which are found anew at each doping and temperature. It can conduct under 5% as well along the third as it does at best, so the coefficient there is of little use."]}, "run_times": {"this_property": ["r²SCAN+SOC single point with band energies, 2 runs (18 atoms, 36 k-points): 68 s (bands at 55 k-points) and 73 s (bands at 49 k-points) on 16 vCPUs (Intel Xeon).", "BoltzTraP2, band interpolation and Boltzmann transport (18 atoms, 46 bands, 64 irreducible k-points): 10 s on 4 vCPUs (Intel Xeon).", "BoltzTraP2, band interpolation and search for valleys (18 atoms, 46 bands, 64 irreducible k-points): 3 s on 4 vCPUs (Intel Xeon).", "Together these used 38 vCPU-minutes."]}}